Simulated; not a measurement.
{"material": "amorphous SiO₂/largely crystalline HfO₂ with an oxide layer of 75% Li and 25% Sc", "family": "dipole layers between amorphous silica and largely crystalline hafnia", "design": {"dopant": "Li", "codopant": "Sc", "share": 25}, "added_cations_1e14_per_cm2": {"Li": 5.44, "Sc": 1.81}, "method": "Learned potentials made this structure. NEP89 quenched the two films, and PET-MAD relaxed them, and then, with every mass set to 25 u, melted the middle of the stack at 5000 K, held it at 3200 K for 4.5 ps, cooled it to 1400 K in 9 ps and then to 100 K, and relaxed it. r²SCAN at 500 eV (PAW, Γ point, dipole correction) then relaxed it for up to 12 steps, towards 0.12 eV/Å. Atoms tagged 0 stayed where the potentials put them, and those tagged 2 moved as one body. The undoped stacks' and crystalline oxides' values were calculated beforehand in the DFT code, with the same PAW files. A threshold shift is the vacuum step of a blank, which is the same stack with a layer of HfO₂, less this stack's.", "check_against_measurements": "This method missed its check: for six elements, differences between mean shifts were 0.32 V off, where 0.25 was allowed and predicting no change gives 0.44. That supports a large change's direction, and not its size. The other quantities are unchecked. No measured shift was compared for Li. Measured with Sc alone, in other stacks: −0.05 V for a whole film of its oxide, with fixed charge taken out (Adachi et al., ECS Transactions 11(4), 157, 2007).", "limits": "There is no silicon channel, gate metal or fixed charge, and the layer was put at the interface by hand. The potentials have no explicit long-range electrostatics. PET-MAD's energies favour large dipoles more than r²SCAN's do, so it probably exaggerates differences between layers. The slab's free faces can set its gap. The melt's height is fixed by an assumed volume for each oxide, which the added thickness mostly repeats.", "note": "This is one small glass. Its step scatters from glass to glass by 0.6 to 1.2 V, depending on the layer, so only the mean of many is a prediction. A state's shares are as the DFT code divides it among the atoms, and another division would give other shares.", "zero_of_the_shifts": "The blank only adds HfO₂ to HfO₂, which should shift nothing, yet its vacuum step lies 0.26 ± 0.05 V from that of the stack with no layer, for an unknown cause. So the zero of these shifts is unsure by about that much, and those from the blank were mostly more negative than the measured ones.", "threshold_shift_of_all_cells_V": {"mean": -0.676, "standard_error": 0.066, "cells": 127, "mean_from_the_stack_with_no_layer": -0.414}, "r2SCAN": {"vacuum_step_hafnia_less_silica_eV": -1.673, "slab_gap_eV": 3.476, "highest_filled_state_shares": {"Si": 0.03, "O": 0.94, "Hf": 0.0, "Li": 0.03, "Sc": 0.0}, "lowest_empty_state_shares": {"Si": 0.0, "O": 0.39, "Hf": 0.6, "Li": 0.0, "Sc": 0.0}, "threshold_shift_V": 0.426, "largest_force_left_eV_per_angstrom": 0.071, "dopants": {"Li": {"effective_coordination_number": 3.09, "oxygen_bond_angstrom": 2.005, "share_of_its_oxygens_on_Si": 0.58, "share_of_its_oxygens_on_Hf": 0.68}, "Sc": {"effective_coordination_number": 4.73, "oxygen_bond_angstrom": 2.055, "share_of_its_oxygens_on_Si": 0.7, "share_of_its_oxygens_on_Hf": 0.6}}, "Si_O_Si_bridges": 41, "oxygens_on_one_Si": 14, "O_O_bonds": 0}, "structure_from_the_learned_potentials": {"cell_angstrom": [10.5, 10.5, 28.0], "elements": "Si O O O O O O Si O Si O O Si O Si Si O O O O O O O Si O Si Si Si O Si O O Si O Si O O O Si Si O O O O O O Si Si O O O O O O Si Si O O O O O Si Si O O O O Si O Si O Si Hf O O Hf O O Hf Hf Hf O O Hf O O Hf O O O O O O Hf Hf O O Hf O O O O O O O O Hf O O Hf O O Hf Hf O O Hf O O O O O O Hf O Hf O O O Hf O O O Hf Hf Hf Hf O O O O O Hf Hf Li Li O O O O Li Li Li Sc O O Sc Li", "tags": "11101010101011101001100101010110001111101001011000011100110100110100000121111222111222112121221211121112111222122122121122212111121221212121222211111111111111", "positions_angstrom": [[8.758, 3.667, 11.696], [3.315, 8.272, 12.28], [3.672, 4.423, 15.17], [4.388, 4.452, 6.284], [1.68, 8.328, 14.509], [7.135, 4.186, 6.217], [1.642, 2.359, 12.644], [8.097, 5.47, 6.593], [8.676, 2.111, 12.051], [2.338, 1.19, 6.029], [6.194, 1.433, 10.019], [5.652, 2.505, 7.662], [5.52, 7.161, 9.836], [6.943, 6.416, 10.143], [7.793, 5.022, 14.341], [0.326, 8.301, 8.654], [1.748, 10.246, 12.6], [5.387, 7.601, 8.262], [7.51, 8.94, 7.195], [9.493, 10.033, 11.591], [4.356, 5.416, 12.82], [2.685, 3.723, 7.997], [7.8, 0.941, 7.786], [1.268, 3.341, 11.381], [9.202, 10.196, 5.64], [4.691, 1.824, 10.732], [0.176, 9.542, 5.971], [4.655, 5.445, 14.406], [9.549, 5.746, 5.892], [1.638, 1.026, 13.602], [8.329, 6.544, 14.522], [5.148, 8.707, 6.0], [6.307, 1.23, 8.433], [0.181, 9.492, 7.586], [1.894, 8.623, 12.899], [4.808, 3.415, 11.144], [9.616, 8.14, 9.746], [4.299, 6.088, 10.318], [7.382, 5.101, 9.329], [5.132, 10.328, 6.256], [8.559, 7.616, 12.096], [1.743, 5.409, 6.056], [5.978, 4.854, 8.498], [2.417, 4.497, 11.25], [0.517, 6.892, 7.863], [3.57, 1.759, 9.543], [4.015, 4.833, 11.367], [0.481, 6.482, 6.29], [0.49, 7.967, 5.504], [2.345, 2.781, 5.571], [3.814, 0.568, 5.711], [5.472, 8.523, 10.635], [1.666, 8.613, 9.508], [10.343, 4.064, 11.596], [2.765, 4.144, 6.426], [6.256, 7.944, 6.931], [7.964, 3.957, 10.299], [6.434, 8.21, 13.684], [8.501, 5.274, 8.168], [4.317, 0.678, 11.756], [6.557, 0.323, 5.594], [7.849, 10.387, 6.524], [7.999, 7.85, 13.601], [0.656, 7.953, 12.047], [1.267, 0.123, 5.399], [1.178, 2.56, 9.927], [5.297, 0.058, 7.882], [2.272, 2.344, 8.742], [1.971, 1.234, 7.612], [5.749, 4.013, 7.108], [7.004, 6.656, 6.313], [9.737, 8.46, 11.348], [9.793, 2.327, 22.166], [4.473, 7.359, 17.9], [4.504, 4.295, 18.236], [0.664, 5.936, 18.462], [6.76, 2.353, 16.994], [3.395, 4.076, 22.592], [1.953, 7.574, 21.071], [4.544, 5.824, 22.158], [2.988, 3.966, 16.94], [1.776, 7.647, 18.986], [7.219, 5.735, 17.129], [9.791, 5.826, 22.174], [5.793, 5.825, 20.574], [5.835, 0.574, 22.54], [0.449, 2.501, 18.452], [1.796, 4.074, 18.909], [8.644, 7.577, 22.601], [8.98, 9.035, 14.238], [8.647, 0.583, 22.6], [1.439, 0.608, 18.753], [8.644, 4.075, 22.596], [4.542, 9.321, 22.164], [0.412, 9.132, 18.483], [0.543, 9.319, 20.589], [6.802, 9.31, 16.839], [8.572, 0.468, 13.217], [6.195, 4.994, 14.62], [0.586, 4.077, 22.539], [4.324, 0.439, 18.585], [6.833, 7.645, 19.006], [9.273, 2.054, 17.497], [3.071, 9.323, 20.777], [6.921, 3.991, 19.016], [1.546, 2.48, 16.805], [3.044, 7.705, 16.376], [8.322, 2.327, 20.777], [0.587, 0.576, 22.539], [7.208, 7.576, 21.067], [8.142, 1.048, 15.089], [3.395, 7.574, 22.591], [9.794, 9.325, 22.176], [5.447, 2.257, 18.466], [8.321, 9.328, 20.79], [3.067, 5.824, 20.775], [7.894, 0.538, 16.957], [0.55, 2.325, 20.583], [2.609, 0.832, 14.88], [6.899, 0.549, 18.888], [0.541, 5.829, 20.587], [3.074, 2.323, 20.782], [5.836, 4.081, 22.539], [5.509, 9.241, 18.349], [3.396, 0.572, 22.595], [5.805, 5.885, 18.484], [9.845, 4.394, 18.226], [6.898, 0.018, 12.442], [2.0, 5.925, 16.898], [7.209, 0.577, 21.072], [9.873, 7.412, 18.096], [8.32, 5.827, 20.786], [5.835, 7.571, 22.535], [8.098, 3.914, 17.307], [7.206, 4.077, 21.067], [2.93, 0.587, 16.922], [4.542, 2.324, 22.171], [1.598, 9.249, 16.84], [5.796, 2.331, 20.588], [4.074, 2.225, 16.919], [0.585, 7.576, 22.549], [5.796, 9.32, 20.582], [1.957, 4.074, 21.066], [1.958, 0.573, 21.068], [9.633, 2.312, 15.29], [2.578, 9.977, 10.525], [4.328, 6.917, 15.075], [8.05, 4.568, 12.819], [0.128, 0.845, 14.283], [8.621, 4.044, 15.342], [5.739, 8.46, 15.393], [2.559, 7.351, 10.555], [8.07, 7.512, 17.463], [5.245, 9.372, 12.33], [9.626, 9.913, 17.09], [4.14, 9.449, 16.505], [0.114, 9.526, 15.306], [7.821, 0.555, 10.776]]}, "structure_after_r2SCAN": {"cell_angstrom": [10.5, 10.5, 28.0], "elements": "Si O O O O O O Si O Si O O Si O Si Si O O O O O O O Si O Si Si Si O Si O O Si O Si O O O Si Si O O O O O O Si Si O O O O O O Si Si O O O O O Si Si O O O O Si O Si O Si Hf O O Hf O O Hf Hf Hf O O Hf O O Hf O O O O O O Hf Hf O O Hf O O O O O O O O Hf O O Hf O O Hf Hf O O Hf O O O O O O Hf O Hf O O O Hf O O O Hf Hf Hf Hf O O O O O Hf Hf Li Li O O O O Li Li Li Sc O O Sc Li", "tags": "11101010101011101001100101010110001111101001011000011100110100110100000121111222111222112121221211121112111222122122121122212111121221212121222211111111111111", "positions_angstrom": [[8.685, 3.764, 11.667], [3.163, 8.416, 12.258], [3.464, 4.634, 15.159], [4.388, 4.452, 6.284], [1.527, 8.514, 14.489], [7.135, 4.186, 6.217], [1.499, 2.495, 12.617], [8.097, 5.47, 6.593], [8.602, 2.227, 12.068], [2.338, 1.19, 6.029], [6.156, 1.461, 10.017], [5.652, 2.505, 7.662], [5.501, 7.176, 9.828], [6.932, 6.448, 10.129], [7.602, 5.166, 14.25], [0.326, 8.301, 8.654], [1.592, 10.394, 12.571], [5.387, 7.601, 8.262], [7.51, 8.94, 7.195], [9.36, 10.146, 11.525], [4.131, 5.53, 12.774], [2.685, 3.723, 7.997], [7.8, 0.941, 7.786], [1.177, 3.417, 11.301], [9.202, 10.196, 5.64], [4.667, 1.878, 10.738], [0.176, 9.542, 5.971], [4.449, 5.621, 14.352], [9.549, 5.746, 5.892], [1.44, 1.17, 13.566], [8.171, 6.671, 14.456], [5.148, 8.707, 6.0], [6.307, 1.23, 8.433], [0.181, 9.492, 7.586], [1.739, 8.775, 12.867], [4.759, 3.469, 11.16], [9.586, 8.184, 9.723], [4.278, 6.107, 10.279], [7.365, 5.133, 9.312], [5.132, 10.328, 6.256], [8.399, 7.761, 12.048], [1.743, 5.409, 6.056], [5.978, 4.854, 8.498], [2.346, 4.536, 11.135], [0.517, 6.892, 7.863], [3.558, 1.774, 9.546], [3.931, 4.876, 11.324], [0.481, 6.482, 6.29], [0.49, 7.967, 5.504], [2.345, 2.781, 5.571], [3.814, 0.568, 5.711], [5.379, 8.533, 10.628], [1.646, 8.634, 9.524], [10.26, 4.165, 11.5], [2.765, 4.144, 6.426], [6.256, 7.944, 6.931], [7.889, 3.964, 10.273], [6.27, 8.318, 13.66], [8.501, 5.274, 8.168], [4.248, 0.765, 11.78], [6.557, 0.323, 5.594], [7.849, 10.387, 6.524], [7.837, 7.981, 13.549], [0.494, 8.079, 12.075], [1.267, 0.123, 5.399], [1.137, 2.558, 9.894], [5.297, 0.058, 7.882], [2.272, 2.344, 8.742], [1.971, 1.234, 7.612], [5.749, 4.013, 7.108], [7.004, 6.656, 6.313], [9.612, 8.569, 11.309], [9.39, 2.584, 22.101], [4.144, 7.583, 17.835], [4.15, 4.542, 18.182], [0.326, 6.195, 18.377], [6.418, 2.579, 16.905], [2.992, 4.333, 22.528], [1.549, 7.832, 21.006], [4.14, 6.082, 22.094], [2.648, 4.214, 16.879], [1.404, 7.886, 18.948], [6.864, 5.964, 17.051], [9.388, 6.084, 22.11], [5.39, 6.082, 20.509], [5.432, 0.831, 22.475], [0.105, 2.762, 18.377], [1.441, 4.335, 18.844], [8.24, 7.835, 22.536], [8.793, 9.17, 14.203], [8.243, 0.84, 22.536], [1.099, 0.86, 18.699], [8.241, 4.332, 22.531], [4.139, 9.579, 22.1], [0.074, 9.378, 18.419], [0.139, 9.577, 20.524], [6.501, 9.537, 16.771], [8.406, 0.59, 13.176], [5.999, 5.161, 14.497], [0.183, 4.335, 22.474], [3.989, 0.67, 18.535], [6.486, 7.889, 18.941], [8.91, 2.284, 17.489], [2.667, 9.58, 20.712], [6.565, 4.226, 18.945], [1.182, 2.742, 16.721], [2.771, 7.917, 16.251], [7.919, 2.585, 20.712], [0.183, 0.834, 22.474], [6.805, 7.834, 21.003], [7.898, 1.242, 15.009], [2.992, 7.832, 22.527], [9.39, 9.583, 22.112], [5.113, 2.505, 18.391], [7.918, 9.586, 20.725], [2.664, 6.082, 20.711], [7.577, 0.776, 16.87], [0.146, 2.583, 20.519], [2.366, 1.013, 14.871], [6.551, 0.79, 18.817], [0.138, 6.087, 20.523], [2.67, 2.581, 20.718], [5.433, 4.339, 22.475], [5.182, 9.478, 18.269], [2.992, 0.83, 22.531], [5.456, 6.123, 18.415], [9.505, 4.646, 18.141], [6.791, 0.072, 12.35], [1.694, 6.183, 16.83], [6.806, 0.835, 21.008], [9.538, 7.67, 17.995], [7.917, 6.085, 20.722], [5.432, 7.828, 22.47], [7.756, 4.146, 17.24], [6.803, 4.335, 21.003], [2.617, 0.801, 16.911], [4.138, 2.582, 22.107], [1.307, 9.449, 16.813], [5.392, 2.588, 20.524], [3.713, 2.465, 16.899], [0.182, 7.834, 22.484], [5.393, 9.578, 20.518], [1.554, 4.332, 21.002], [1.555, 0.831, 21.004], [9.396, 2.506, 15.253], [2.468, 10.076, 10.48], [4.125, 7.099, 15.014], [7.959, 4.702, 12.752], [-0.08, 0.979, 14.227], [8.36, 4.193, 15.302], [5.529, 8.595, 15.343], [2.636, 7.465, 10.56], [7.718, 7.741, 17.394], [5.123, 9.446, 12.284], [9.336, 10.18, 17.008], [3.84, 9.669, 16.47], [-0.11, 9.702, 15.279], [7.784, 0.559, 10.707]]}, "run_times": ["melt and quench of 2 cells with the learned potential PET-MAD, 64 runs (158 atoms): 2,094 to 6,253 s each on 4 vCPUs (AMD EPYC, Intel Xeon).", "r²SCAN relaxation, 127 runs (158 atoms): 86 to 1,004 s each on 16 vCPUs (AMD EPYC, Intel Xeon).", "HSE06 single point, 4 runs (158 atoms): 359 to 595 s each on 16 vCPUs (AMD EPYC, Intel Xeon)."]}